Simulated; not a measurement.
{"formula": "SrAu2InAl", "space_group": "I-4m2", "property": "electric field gradients and quadrupole couplings", "method": {"name": "r²SCAN", "program": "dft", "known_error": "These runs use's own PAW data, which differ from the ground state's."}, "notes": ["The gradients are for atoms at rest. Vzz is the tensor's principal value of largest size. A coupling is the size of eQVzz/h, for the isotope's tabulated quadrupole moment Q (Stone, IAEA, INDC(NDS)-0833, 2021).", "Spin–orbit coupling is left out, which can move the gradients at and beside Au and In. In our tests it moved some heavy elements' by next to nothing, and Bi's in Bi₂Se₃ by over half."], "caution": "Some of these results are doubtful; see the notes after them.", "values": {"sites": {"Sr": {"Vzz_1e21_V_per_m2": 4.36, "asymmetry": 0.0, "isotope": "87Sr", "quadrupole_coupling_size_MHz": 32.1, "highest_NQR_line_MHz": 5.35}, "Au": {"Vzz_1e21_V_per_m2": -6.91, "asymmetry": 0.03, "Vzz_axis": "along c (towards a neighbouring Au)", "isotope": "197Au", "quadrupole_coupling_size_MHz": 91.4, "highest_NQR_line_MHz": 45.7}, "In": {"Vzz_1e21_V_per_m2": -2.58, "asymmetry": 0.0, "isotope": "115In", "quadrupole_coupling_size_MHz": 48.1, "highest_NQR_line_MHz": 8.01}, "Al": {"Vzz_1e21_V_per_m2": -0.76, "asymmetry": 0.0, "isotope": "27Al", "quadrupole_coupling_size_MHz": 2.69, "highest_NQR_line_MHz": 0.808}}}, "structure": {"cell": {"a": 4.435, "c": 11.804}, "sites": [["Sr", "2a", 0, 0, 0], ["Au", "4e", 0, 0, 0.3819], ["In", "2c", 0, 0.5, 0.25], ["Al", "2d", 0, 0.5, 0.75]], "relaxed_in": "r²SCAN", "starting_structure": "a calculated one from the Alexandria database"}, "ground_state": {"method": "r²SCAN", "program": "dft", "energy_above_hull_meV_per_atom": 63, "magnetic_order": "none"}, "notes_on_the_results": {"notes": ["By Löwdin's projections in the DFT code, Au's d orbitals hold 9.62 electrons, and dxy + dx²−y² − (dxz + dyz)/2 − dz² is −0.02, with z along the axis of Vzz. These counts move charge from anions to cations, so they compare only between sites with like neighbours, and to about 0.03 electron. A positive imbalance makes Vzz more positive, but uneven p orbitals, which aren't counted, often outweigh it.", "The gradient at Au is less sure than the known error says. Those of linear gold(I) were 11 to 38% too small, and those of square-planar gold(III) up to 1.9 mm/s off, most of all where the measured one is near zero.", "At Sr, In and Al, a coarser mesh of k-points may change the gradient by up to a quarter, or by 0.04 × 10²¹ V/m² where it is small.", "The remaining notes are on the crystal's structure and ground state.", "The crystal lies 63 meV per atom above another structure of this formula, one from OQMD in space group P4/nmm."]}, "run_times": {"this_property": ["r²SCAN single point with electric field gradients (5 atoms, 4,000 k-points): 56 s on 4 vCPUs (Intel Xeon).", "r²SCAN single point with electric field gradients on a coarser k-mesh as a check (5 atoms, 1,600 k-points): 19 s on 4 vCPUs (Intel Xeon).", "r²SCAN single point (5 atoms, 864 k-points): 10 s on 4 vCPUs (AMD EPYC).", "Together these used 5.7 vCPU-minutes."]}}